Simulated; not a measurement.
{"formula": "Sr2Pt3AuGa4", "space_group": "P-4m2", "property": "orbital make-up of the electronic states", "method": {"name": "r²SCAN, with Löwdin's projections of the states", "program": "our DFT code", "known_error": "In our tests on 61 crystals, our DFT code and VASP agreed within 0.05 eV on a centre and 1 point on a share nine times in ten, but another choice of orbitals often changes a share by 10 to 60% of itself, and typically moves a centre by 0.1 eV, or by 0.3 for an early metal's d and 0.7 for a metal's p."}, "notes": ["Our DFT code projects the states on free atoms' orbitals, made orthogonal by Löwdin's method, and our own script averages over energy, so counts and shares are approximate.", "A shell's centre is the mean energy of the middle 80% of its filled states, over all its element's atoms, and its marks are the means around their 10% and 90% points. Its count includes its share of the bonds, so a formally empty shell has one too.", "Energies are from the Fermi level, and states are counted down to −12 eV, or −17 for Ga 4s and Ga 4p. A shell may have gaps between its marks, so its centre is a mean and needn't be a level. Weight in a distant band can pull a mark far out, and the centre too.", "Densities of states are of both spins, and are converged to about 5%, except beside narrow peaks and in dips. Those at the Fermi level are averaged over about 0.1 eV, so beside a steep edge they take in its tail.", "The rest of the states lies in shells that aren't named, such as most elements' outer s, or in no orbital, as between the atoms. Most metals' empty p shells aren't projected on, so their neighbours' counts and shares take in part of that weight.", "The empty d shell of Sr is projected on for the shares, and not for the counts.", "The d shell of Sr is wide enough to take in part of the neighbours' states, so its weight at the Fermi level can be too high.", "These states are calculated without spin–orbit coupling, which would split Au 5d and Pt 5d."], "values": {"filled_shells": {"Pt 5d": {"electrons_per_atom": 9.1, "centre_eV": -3.42, "lower_mark_eV": -5.0, "upper_mark_eV": -2.1}, "Au 5d": {"electrons_per_atom": 9.6, "centre_eV": -5.2, "lower_mark_eV": -6.3, "upper_mark_eV": -3.6}, "Ga 4s": {"electrons_per_atom": 1.4, "centre_eV": -6.61, "lower_mark_eV": -8.9, "upper_mark_eV": -1.4}, "Ga 4p": {"electrons_per_atom": 2.3, "centre_eV": -3.27, "lower_mark_eV": -6.6, "upper_mark_eV": -0.4}}, "states_at_the_fermi_level_per_eV_per_atom": 0.46, "mean_states_per_eV_per_atom_in_ranges_from_the_fermi_level": {"−1.5 to 0 eV": 0.39, "−0.3 to 0 eV": 0.46, "0 to 0.3 eV": 0.46, "0 to 1.5 eV": 0.41}, "shares_at_the_fermi_level_percent": {"Ga 4p": 44, "Sr 4d": 19, "Pt 5d": 18, "Ga 4s": 6, "Au 5d": 2, "the rest": 9}, "states_at_the_fermi_level_per_eV_per_atom_of_its_element": {"Sr 4d": 0.45, "Pt 5d": 0.28, "Au 5d": 0.11, "Ga 4s": 0.073, "Ga 4p": 0.51}}, "structure": {"cell": {"a": 4.476, "c": 10.086}, "sites": [["Sr", "2g", 0, 0.5, 0.2494], ["Pt", "1a", 0, 0, 0], ["Pt", "2g", 0, 0.5, 0.6243], ["Au", "1b", 0.5, 0.5, 0], ["Ga", "1c", 0.5, 0.5, 0.5], ["Ga", "1d", 0, 0, 0.5], ["Ga", "2g", 0, 0.5, 0.8729]], "relaxed_in": "r²SCAN", "starting_structure": "a calculated one from the Alexandria database"}, "ground_state": {"method": "r²SCAN", "program": "our DFT code", "energy_above_hull_meV_per_atom": 8, "magnetic_order": "none"}, "notes_on_the_results": {"notes": ["Within 1.5 eV of the Fermi level the density of states, per eV and atom and averaged over about 0.1 eV, is highest (0.49) at +0.40 eV. Within 1.5 eV of the Fermi level it is lowest (0.27) at the lower end of that range."]}, "run_times": {"this_property": ["Our DFT code, r²SCAN single point with density of states, 2 runs (10 atoms, 256 k-points, 1,575-point k-mesh for the density of states): 28 to 37 s each on 16 vCPUs (AMD EPYC).", "Of these, the runs added for the analysis of the shells (methods run: r²SCAN) used 7.5 vCPU-minutes.", "Of these, the runs added for the analysis of the Fermi level (methods run: r²SCAN) used 9.9 vCPU-minutes.", "A calculation may also rest on runs that weren't added for it."]}}